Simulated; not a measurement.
{"step": "Al(CH2CHCH2)(N(CH3)2)* → Al(CH2CHCH2)* + N(CH3)2*", "face": "CoAl(110)", "about": "Part of a network of reactions for the thermal atomic layer deposition of CoAl on itself. The slab was cut from the crystal at rev-vdW-DF2's lattice (a = 2.839 Å), and is 6.2 Å thick, with its lowest 50% of atoms held and Al and Co outermost. It's the face that NiAl and RhAl have lowest in rev-vdW-DF2, and its surface energy is 5% above that of CoAl's own lowest, (210), at the middle of the film's range of chemical potentials. In rev-vdW-DF2's tests of this slab with Cl, CO and an adatom, a finer k-mesh than the energies' moved an energy of adsorption by up to 0.02 eV (0.8%), a wider cell (where the site was the same) by 0.006 eV (0.3%), and more held layers by 0.04 eV (1.9%), where the percentages are of those energies' mean size. The clean slab has no moment in rev-vdW-DF2, but r²SCAN+rVV10 has a magnetic state that is 41 meV an atom lower, which isn't used.", "method": "Plane-wave PAW DFT in our DFT code. rev-vdW-DF2 made the structures and vibrations, from starts that learned potentials proposed, and r²SCAN+rVV10, optB88-vdW and RPBE are single points on those structures. optB88-vdW is close kin to rev-vdW-DF2, so their agreement shows little, and RPBE has no dispersion, so it binds large fragments too weakly. A star marks what is adsorbed. Each fragment is alone in its cell on a clean face, where a film that grows is crowded and rough. Energies are electronic, with no zero-point energy unless they say so. The slab is Al32Co32, with its lowest 32 atoms held, in a cell of 0.91 nm² by 25 Å, with a dipole correction. Its k-mesh is 2×2 shifted for structures and 3×3 shifted for energies, which are extrapolated from a Gaussian smearing of 0.2 eV. Each energy had a search for lower electronic states. rev-vdW-DF2's also tested for a magnet, and the other methods have spin only where it found one. Wavenumbers are with the slab held still, so by the reduced mass the stretch of a bond to one of its atoms is too low, by up to about half where that atom is much the lighter. Reactants and products are each at their lowest found, and apart, from runs that aren't among those timed here. Atoms count as bonded within 1.22 times the sum of their covalent radii plus 0.1 Å, and hollows of different stacking aren't told apart.", "search": "The learned potential PET-MAD began 18 scans and 40 guesses with the bonds half made, and refined the lowest, which it also tried at 24 other places. Another learned potential climbed from 32 copies of the lowest tops. DFT tried 4 of the lowest paths, and a lower one may exist. Moves between sites and conformers are taken to be faster than the step. One calculator jumped between all these structures, which is the likely cause of any warning on its trajectory's energy.", "known_errors": ["Against 15 barriers of small molecules on Ru, Rh, Ir and NiAl, derived from measurements (three are those of functionals that match molecular beams, one of them RPBE), the mean absolute error was 0.41 eV (46% of the mean size) in rev-vdW-DF2, 0.50 (55%) in r²SCAN+rVV10, 0.35 (39%) in optB88-vdW and 0.16 (18%) in RPBE. On average rev-vdW-DF2 put the 7 from the gas 0.56 eV (77%) too low, the 5 splittings on the surface 0.29 eV (31%) too low and the 3 recombinations 0.28 eV (22%) too high. In rev-vdW-DF2, 29 differences between them of over 0.2 eV (0.87 on average) were 58% off, and 86% had the right sign. So rev-vdW-DF2 missed our pass mark (0.2 eV and 25%, with differences under 50% off and 85% right in sign). RPBE met it. Trends between faces are barely tested. No measured case had a halogen, a precursor or a large ligand, or was on Mo or a silicide.", "In all 26 whole reactions that were checked against tabulated enthalpies (of metal halides, carbonyls and RuO₄), all four methods put the way from the gaseous precursor to the film too far uphill, by a mean 1.6 to 1.9 eV a molecule (47% to 57% of the mean size). Their spread doesn't show this error, and how it's shared among the steps is unknown.", "A random 162 steps were searched again on PET-MAD alone, about three times as hard and from another seed. In rev-vdW-DF2 its top was over 0.1 eV lower (about 14% of a typical barrier) in 24, and that much higher in 11. Only 10 of the lower ones were converged saddles that lead to the products, and those were at most 0.5 eV lower.", "As a test of the program alone, VASP made r²SCAN+rVV10 single points on the same structures for 1099 steps of smaller fragments without spin. Its barriers differed from our DFT code's by a mean 0.004 eV (0.6% of their mean size), and by at most 0.03."], "outcome": "The top is a saddle that was converged on DFT's forces, with a negative curvature along its mode. DFT relaxations from its two sides gave the structures before and after it. Those could stop at 0.05 eV/Å, so either may be a shelf and no true minimum.", "top_above_the_reactants_eV": {"rev-vdW-DF2": 0.91, "r²SCAN+rVV10": 0.94, "optB88-vdW": 0.92, "RPBE": 0.88, "range": "0.06 eV, 7% of their mean size (0.03 eV without RPBE)"}, "reaction_energy_eV": {"rev-vdW-DF2": 0.21, "r²SCAN+rVV10": 0.0, "optB88-vdW": 0.35, "RPBE": 0.41, "range": "0.41 eV, 169% of their mean size (0.35 eV without RPBE)", "signs": "too near zero to tell"}, "rates": {"about": "By transition-state theory, at kT/h over the highest in free energy of the top and the two sides, with no tunnelling, diffusion or count of equivalent paths. Where two fragments meet, a constant is per site, and is to be multiplied by both coverages. The adsorbate's atoms vibrate harmonically on a rigid slab, with imaginary modes and those under 50 cm⁻¹ raised to that, which understates the entropy of what is loosely bound.", "°C": [200, 300, 400], "forward": {"rev-vdW-DF2_zero_point_change_to_the_top_eV": -0.06, "rev-vdW-DF2_prefactor_over_the_top_at_300_°C_per_s": "2.2e+13", "log10_rate_constant_per_s": {"rev-vdW-DF2": [4.3, 5.9, 7.0], "r²SCAN+rVV10": [3.9, 5.6, 6.8], "optB88-vdW": [4.1, 5.7, 6.9], "RPBE": [4.5, 6.1, 7.2], "range": [0.6, 0.5, 0.4], "range_without_RPBE": [0.4, 0.3, 0.2]}}, "backward": {"rev-vdW-DF2_zero_point_change_to_the_top_eV": -0.03, "rev-vdW-DF2_prefactor_over_the_top_at_300_°C_per_s": "4.0e+13", "log10_rate_constant_per_s": {"rev-vdW-DF2": [6.5, 7.8, 8.7], "r²SCAN+rVV10": [3.8, 5.5, 6.8], "optB88-vdW": [7.7, 8.8, 9.5], "RPBE": [8.9, 9.7, 10.3], "range": [5.1, 4.2, 3.5], "range_without_RPBE": [3.9, 3.3, 2.7]}}}, "in_rev-vdW-DF2": {"apart": {"Al(CH2CHCH2)(N(CH3)2)*": "Al to 2 Al and 1 Co; C to 1 Al and 2 Co; H to 1 Co; C to 1 Co; N to 1 Al", "Al(CH2CHCH2)*": "Al to 2 Al and 2 Co; C to 1 Al and 2 Co; H to 1 Co; C to 1 Co", "N(CH3)2*": "N to 1 Al and 1 Co; H to 1 Co"}, "along_the_path": {"before": {"eV_against_the_top_on_the_structures_mesh": -0.92, "parting_Al1–N14_Å": 1.96, "bonded": "Al to 2 Al and 1 Co; C to 1 Al and 2 Co; H to 1 Co; C to 1 Co; N to 1 Al"}, "top": {"eV_against_the_top_on_the_structures_mesh": 0.0, "parting_Al1–N14_Å": 3.37, "bonded": "Al to 2 Al and 2 Co; C to 1 Al and 2 Co; H to 1 Co; C to 1 Co; N to 1 Al"}, "after": {"eV_against_the_top_on_the_structures_mesh": -0.49, "parting_Al1–N14_Å": 4.28, "bonded": "Al to 2 Al and 2 Co; C to 1 Al and 2 Co; H to 1 Co; C to 1 Co; N to 1 Al and 1 Co"}}, "at_the_top": {"bonds_to_the_slab_Å": {"Al1–Co(s)": [2.19, 2.65], "Al1–Al(s)": [2.81, 2.89], "C2–Co(s)": [2.09, 2.13], "C2–Al(s)": [2.34], "H4–Co(s)": [1.72], "C5–Co(s)": [2.14], "N14–Al(s)": [1.88]}, "own_bonds_Å": {"C2–H4": 1.18, "Al1–C5": 2.49, "C2–C5": 1.45, "Al1–C7": 1.97, "C5–C7": 1.51, "C10–N14": 1.45, "N14–C15": 1.45}, "bader_charge_e": -0.35, "bader_charges_e": {"Al1": 1.55, "C2": -0.44, "C5": -0.17, "C7": -0.64, "C10": 0.34, "N14": -1.31, "C15": 0.33}, "work_function_eV": {"clean": 5.0, "with_it": 3.94}, "d_band_centre_of_the_bonded_atoms_when_clean_eV": -0.72, "largest_move_of_a_slab_atom_Å": 0.37, "wavenumbers_cm-1": "107i 54 85 96 101 131 150 213 221 236 238 243 274 284 343 411 476 478 597 645 735 819 903 929 962 1024 1034 1057 1101 1105 1151 1168 1185 1213 1304 1373 1376 1383 1395 1396 1407 1430 1448 2135 2826 2831 2845 2855 2867 2909 2936 2954 2974 3032", "structure_Å": "Al1 0.00 0.00 1.81; C2 -1.68 -3.02 1.57; H3 -0.91 -3.65 2.08; H4 -2.70 -3.61 1.62; C5 -1.78 -1.70 2.16; H6 -2.80 -1.30 2.29; C7 -0.80 -1.18 3.18; H8 -1.28 -0.72 4.05; H9 -0.07 -1.93 3.49; C10 3.77 -0.36 2.99; H11 3.14 -0.54 3.89; H12 4.80 -0.17 3.36; H13 3.79 -1.28 2.38; N14 3.26 0.75 2.21; C15 3.17 1.97 2.99; H16 4.15 2.31 3.36; H17 2.52 1.82 3.88; H18 2.72 2.78 2.39; Al(s) -2.05 0.81 -0.07; Al(s) 1.30 -1.59 -0.10; Co(s) 0.45 0.78 -0.19; Co(s) -1.23 -1.62 0.10; Al(s) -0.28 -3.91 -0.08; Co(s) -2.79 -3.77 -0.08; Al(s) 2.88 0.71 0.36"}}, "run_times": ["a search for a fragment's poses with the learned potential PET-MAD (82 atoms): 943 s on 16 vCPUs (Intel Xeon).", "a search for a step's saddles with the learned potential PET-MAD (82 atoms): 1,458 s on 16 vCPUs (Intel Xeon).", "rev-vdW-DF2 search for a saddle and its ends in our DFT code, with the learned potential PET-MAD choosing the steps, 2 runs (82 atoms): 266 to 1,187 s each on 16 vCPUs (AMD EPYC, Intel Xeon).", "rev-vdW-DF2 relaxation of a slab in our DFT code (64 atoms): 17 s on 16 vCPUs (AMD EPYC).", "rev-vdW-DF2 single point on a slab in our DFT code, with a search for lower electronic states, 3 runs (64 to 82 atoms): 11 to 318 s each on 16 vCPUs (AMD EPYC).", "r²SCAN+rVV10 single point on a slab in our DFT code, with a search for lower electronic states, 2 runs (64 to 82 atoms): 66 to 86 s each on 16 vCPUs (AMD EPYC).", "optB88-vdW single point on a slab in our DFT code, with a search for lower electronic states, 2 runs (64 to 82 atoms): 23 to 36 s each on 16 vCPUs (AMD EPYC).", "RPBE single point on a slab in our DFT code, with a search for lower electronic states, 2 runs (64 to 82 atoms): 18 to 28 s each on 16 vCPUs (AMD EPYC).", "searches for saddles and their ends with a learned potential, and not DFT (82 atoms): 25 s on one shared H100.", "rev-vdW-DF2 force constants of an adsorbate by finite differences in our DFT code, 3 runs (82 atoms): 326 to 620 s each on 16 vCPUs (AMD EPYC)."]}